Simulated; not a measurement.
{"formula": "CeAg2Sc2S6", "space_group": "C2/m", "property": "Bader charges", "method": {"name": "r²SCAN, with Bader's analysis of the density", "program": "our DFT code", "known_error": "In our tests on over 100 crystals, our DFT code's and VASP's mean charges of an element differed by 0.01 e in the median, and by about 0.3 e at most, in perchlorates, where our DFT code's match a calculation with all the electrons."}, "notes": ["A Bader charge is not an oxidation state: in a salt it's usually smaller, and in an alloy it also counts how the atoms share the space.", "Our own script averages the atoms' charges, and gives any maximum of the density on a bond between two like atoms of a non-metal or metalloid to those atoms.", "The remaining notes are on the crystal's structure and ground state.", "r²SCAN leaves the 4f electron of trivalent Ce at the Fermi level, which can make an insulator a metal. A partly filled 4f shell has several states in r²SCAN, and a calculation can end in one that is up to 0.1 eV per atom above the lowest.", "r²SCAN puts Cu's and Ag's filled d levels too high, so such a compound's gap is typically 0.6 to 1.1 eV too narrow, and can close."], "caution": "The crystal's structure or ground state is in some doubt; see the notes after the results.", "values": {"mean_charges_e": {"Ag": 0.48, "Ce": 1.93, "Sc": 1.88, "S": -1.11}, "mean_basin_volumes_Å3": {"Ag": 19.4, "Ce": 17.8, "Sc": 10.2, "S": 27.8}}, "structure": {"cell": {"a": 6.638, "b": 11.645, "c": 6.428, "beta": 101.24}, "sites": [["Ag", "4g", 0, 0.13, 0], ["Ce", "2c", 0, 0, 0.5], ["Sc", "4h", 0, 0.3345, 0.5], ["S", "4i", 0.3037, 0, 0.2735], ["S", "8j", 0.2137, 0.1759, 0.7241]], "relaxed_in": "r²SCAN", "starting_structure": "a calculated one from the Alexandria database"}, "ground_state": {"method": "r²SCAN", "program": "our DFT code", "energy_above_hull_meV_per_atom": 42, "magnetic_order": "none"}, "notes_on_the_results": {"notes": ["The remaining notes are on the crystal's structure and ground state.", "Its Ce comes out tetravalent, with no moment, which is doubtful in a compound without N, O, F or Cl: in our tests Ce was trivalent in all 30 such compounds that had a gap and a measured structure, though most of their formulas ask for that. So the real crystal, if it exists, may have moments on Ce, and then a narrower gap or none, whatever the method's usual error."]}, "run_times": {"this_property": ["Our DFT code, r²SCAN single point with Bader charges (11 atoms, 192 k-points): 68 s on 4 vCPUs (Intel Xeon)."]}}